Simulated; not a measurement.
{"material": "amorphous Fe₃₆Co₃₂Ta₂₀W₁₂", "nominal_atomic_percent": {"Co": 32.0, "Fe": 36.0, "Ta": 20.0, "W": 12.0}, "how_its_cells_were_made": "The learned potential PET-OMat-S 1.0 cooled 4 melts of about 100 atoms (starting temperature 2000 to 2300 K) at 16 to 18 K/ps, with its pressure corrected to DFT's, to 45% of their starting temperature, and then to 300 K in a few ps. VASP, in r²SCAN at one k-point, with collinear spin from a ferromagnetic start, then relaxed each glass's atoms and volume at 0 K. So fast a quench leaves more disorder than a real glass has, and the composition may really crystallise or unmix.", "cell": "Number 4 of 4. One cell's values scatter about the glass's.", "atoms_in_the_cell": {"Co": 32, "Fe": 36, "Ta": 20, "W": 12}, "structure": {"method": "A learned potential's quench, relaxed in r²SCAN by VASP.", "cubic_cell_side_angstrom": 10.976, "positions_angstrom": {"Co": [[1.47, 4.91, 8.77], [9.37, 5.03, 0.22], [0.84, 10.51, 2.85], [0.14, 1.76, 0.28], [10.27, 10.71, 10.19], [2.51, 9.69, 6.89], [4.83, 5.53, 8.68], [7.25, 5.36, 4.79], [7.13, 3.56, 0.83], [0.14, 8.17, 7.18], [4.88, 8.59, 1.08], [4.71, 8.43, 7.89], [10.57, 5.48, 2.74], [7.93, 5.63, 2.01], [0.93, 6.44, 1.04], [8.82, 4.39, 6.95], [3.07, 0.8, 2.92], [4.14, 8.02, 3.65], [9.75, 0.44, 1.62], [0.47, 9.5, 5.01], [8.0, 10.96, 9.37], [3.39, 3.58, 8.69], [3.9, 2.61, 6.51], [4.76, 9.27, 5.71], [1.44, 3.21, 6.91], [1.56, 2.65, 9.67], [0.03, 3.17, 4.37], [3.95, 1.43, 9.7], [4.37, 10.97, 0.57], [3.95, 0.51, 5.5], [8.72, 7.03, 3.68], [7.16, 8.11, 1.76]], "Fe": [[4.34, 7.44, 10.06], [7.98, 2.49, 8.2], [9.65, 7.28, 1.47], [2.78, 9.82, 4.35], [5.4, 1.8, 1.58], [3.43, 5.8, 4.03], [6.91, 9.11, 7.07], [8.88, 2.29, 10.56], [0.86, 1.88, 2.57], [6.66, 7.05, 8.55], [9.16, 9.27, 5.77], [0.52, 4.09, 0.42], [5.8, 6.34, 3.18], [8.73, 9.4, 0.37], [5.02, 3.68, 10.61], [2.27, 8.15, 10.91], [10.6, 1.39, 8.73], [1.11, 5.29, 4.7], [6.91, 3.8, 3.09], [2.83, 9.59, 1.81], [6.82, 10.55, 1.04], [1.88, 0.19, 10.82], [9.1, 6.2, 8.66], [10.31, 2.45, 6.54], [6.22, 2.04, 6.4], [3.52, 6.79, 1.72], [3.55, 9.83, 9.51], [10.57, 7.29, 4.95], [9.55, 4.97, 4.78], [1.02, 9.47, 9.12], [1.86, 4.71, 2.37], [5.16, 4.3, 4.97], [5.5, 2.89, 8.4], [6.43, 4.58, 6.99], [0.07, 10.64, 7.02], [8.14, 7.13, 10.55]], "Ta": [[9.14, 9.41, 3.05], [8.31, 6.9, 6.45], [4.54, 4.29, 2.18], [2.84, 2.44, 0.93], [2.28, 0.96, 7.96], [2.69, 3.22, 4.34], [9.49, 3.22, 2.27], [2.94, 5.28, 10.73], [9.12, 8.83, 8.64], [7.36, 4.54, 9.46], [0.1, 6.75, 9.83], [6.39, 1.5, 10.29], [2.52, 7.3, 8.27], [6.33, 9.19, 9.95], [5.27, 0.11, 7.7], [5.29, 1.99, 4.03], [5.26, 10.24, 3.09], [8.57, 0.44, 7.03], [5.94, 6.14, 0.42], [1.31, 7.78, 3.07]], "W": [[0.24, 9.2, 0.83], [3.12, 5.08, 6.61], [2.26, 7.51, 5.63], [0.16, 5.68, 6.93], [9.85, 0.8, 4.32], [6.76, 8.28, 4.51], [7.67, 1.23, 2.68], [5.18, 6.74, 6.05], [1.47, 0.93, 5.17], [7.01, 10.9, 5.01], [8.05, 2.76, 5.07], [10.24, 3.88, 8.99]]}}, "density": {"method": "The volume that VASP's r²SCAN gave after the learned potential's quench.", "known_error": "Against 31 measured amorphous metals it was 3% high on average, and its root-mean-square error in a change was 9%.", "g_per_cm3": 12.2}}